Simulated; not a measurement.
{"formula": "CaCu3Pt4O12", "space_group": "Im-3", "property": "a calculation that gave no result", "of": {"calculation": "magnetocrystalline anisotropy", "settings": {"functional": "r2SCAN", "self-consistent": false}}, "method": {"name": "magnetocrystalline anisotropy, for the crystal as relaxed in r²SCAN", "program": "dft"}, "notes": ["The remaining notes are on the crystal's structure and ground state.", "The measured crystal that matches it was made under high pressure, and may be only metastable at normal pressure.", "r²SCAN binds monovalent Cu in oxides too weakly against divalent Cu and the metal, by about 0.1 eV for each Cu atom in our test against measurement. So it makes Cu₂O unstable against CuO and Cu, though the real one is stable.", "A non-collinear magnetic order, of which none was calculated, may be lower.", "r²SCAN can choose the wrong magnetic order, or give one to a crystal that really has none."], "caution": "The crystal's structure or ground state is in some doubt; see the notes after the results.", "structure": {"cell": {"a": 7.503}, "sites": [["Ca", "2a", 0, 0, 0], ["Cu", "6b", 0, 0.5, 0.5], ["Pt", "8c", 0.25, 0.25, 0.25], ["O", "24g", 0, 0.1687, 0.3062]], "relaxed_in": "r²SCAN", "starting_structure": "a measured one from the Crystallography Open Database"}, "ground_state": {"method": "r²SCAN", "program": "dft", "energy_above_hull_meV_per_atom": 38, "magnetic_order": "antiferromagnetic"}, "notes_on_the_results": {"notes": ["The anisotropy is not settled, since the spins' response to spin–orbit coupling comes out unstable. An unstable response may be the method's fault, or the calculated collinear order may be no minimum.", "The remaining notes are on the crystal's structure and ground state.", "Without a U, the gap in r²SCAN of a compound with moments on an open d shell can be several times too narrow."]}, "run_times": {"this_calculation": ["r²SCAN single point with force-theorem magnetic anisotropy, stopped by an error, 3 runs (40 atoms, 48 k-points, spin-polarised): 3.1 to 4.6 min each on 16 vCPUs (AMD EPYC), summing to 11 min."]}}